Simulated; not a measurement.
{"formula": "Sr2BiGaO6", "space_group": "I4/m", "property": "refractive index and optical absorption", "method": {"name": "r²SCAN by independent particles, moved to HSE06's gap, without excitons, local fields, phonons or spin–orbit coupling", "program": "dft", "known_error": "In our tests on 54 crystals with direct gaps over 1.2 eV, it missed the refractive index measured below the gap by 3% on average, while Abbe numbers were about a quarter too high, and absorption near the edge was often only half the measured."}, "notes": ["If p, d or f levels of Bi form a band edge, spin–orbit coupling mixes them, which can brighten a weak or forbidden transition, though not one that parity forbids.", "The onsets share the error of HSE06's gap. In our tests on 31 oxides and halides of Zn, Cd, Ga, In, Ge, Sn or Sb, HSE06's gap was nearly always narrower than the measured one, by 0.55 eV on average."], "caution": "Some of these results are doubtful; see the notes after them.", "values": {"refractive_index_at_long_wavelengths": 2.17, "electronic_permittivity": 4.7, "refractive_index_at_589_nm": 2.38, "refractive_index_at_589_nm_by_polarisation": {"across c": 2.4, "along c": 2.35}, "birefringence_at_long_wavelengths": 0.013, "birefringence_at_589_nm": 0.05, "abbe_number": null, "onset_of_direct_absorption_at_1_per_μm_eV": 2.3, "onset_above_band_gap_eV": 0.53, "onset_of_direct_absorption_at_10_per_μm_eV": 2.71, "direct_absorption_at_589_nm_per_μm": 0.018, "efficiency_of_an_ideal_solar_cell_0.5_μm_thick_by_direct_absorption_percent": 12.2}, "structure": {"cell": {"a": 5.623, "c": 8.225}, "sites": [["Sr", "4d", 0, 0.5, 0.25], ["Bi", "2a", 0, 0, 0], ["Ga", "2b", 0, 0, 0.5], ["O", "4e", 0, 0, 0.2544], ["O", "8h", 0.2058, 0.3096, 0]], "relaxed_in": "r²SCAN", "starting_structure": "a calculated one from the Alexandria database"}, "ground_state": {"method": "r²SCAN", "program": "dft", "energy_above_hull_meV_per_atom": 22, "magnetic_order": "none"}, "notes_on_the_results": {"notes": ["Every transition is moved up by 0.82 eV, which makes the least direct gap 1.82 eV, as in HSE06. The band gap in HSE06 is 1.76 eV, and without phonons nothing is absorbed between the two.", "The transition across r²SCAN's least direct gap, at Γ, is forbidden or nearly so: its Kane energy 2|p|²/m is under 0.01 eV. The first transition at that point whose mean Kane energy is 1 eV or more lies 0.48 eV higher.", "Direct absorption that is under 1 per μm, but can still matter in a thick piece, begins at the least direct gap of 1.82 eV.", "The polarisations' onsets lie close together: their spread, from where one reaches 1 per μm to where all do, is 0.08 eV.", "Up to 9 eV, the mean ε₂, smoothed, has peaks of 3.1 at 4.2 eV and 2.6 at 7.0 eV.", "Light of 589 nm lies above the direct gap, so the index there is the real part of a complex one, which we haven't tested and which can change fast with the wavelength. The mean index rises by 0.2115 from 656 to 486 nm, for an Abbe number of 6.6, which doesn't count, since the crystal absorbs at or near those wavelengths.", "Sunlight (AM1.5G) offers 20.7 mA/cm² above the band gap of 1.76 eV, of which a film 500 nm thick on a mirror, with no reflection at its front, absorbs 9.2 by direct transitions. With only the radiative loss of a perfect absorber with that gap, a film's efficiency would be 12.2%.", "The remaining notes are on the crystal's structure and ground state.", "At its size, the gap in r²SCAN is typically 20 to 40% too narrow, by our tests, and can be under half the real one."]}, "run_times": {"this_property": ["HSE06 single point with band energies (10 atoms, 5×5×5 k-mesh, bands at 5 k-points): 21 s on 16 vCPUs (AMD EPYC).", "r²SCAN single point with independent-particle optics, 2 runs (10 atoms, 245 k-points): 22 s (1 k-point for the optics, 24 empty bands) and 2.6 min (40 empty bands) on 4 vCPUs (AMD EPYC).", "Together these used 17 vCPU-minutes."]}}